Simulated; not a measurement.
{"material": "amorphous Si₆₅N₁₈C₁₇ at 2.502 g/cm³", "family": "covalent amorphous films", "design": {"base": "Si", "second": "N", "second_percent": 18, "third": "C", "third_percent": 17, "fourth": null, "fourth_percent": 0, "packing": 97}, "nominal_atomic_percent": {"C": 17.0, "N": 18.0, "Si": 65.0}, "method": "One cell of this glass, which learned potentials quenched from the melt and DFT then relaxed. One cell's values scatter about the glass's. Springs hindered gas molecules from forming while it was hot, and where there is Si they also hinder any O from bonding to C or H. The density is an input. So fast a quench leaves far more dangling bonds than a real film has, and the composition may really crystallise or unmix. VASP then calculated the cells in r²SCAN+rVV10 at one k-point, without spin. A cell counts as relaxed if no force is over 0.15 eV/Å. A learned potential proposes how the ions follow a strain or a field, and directions in which it slides are pinned. That can leave one cell's modulus a fifth too high. The moduli are Voigt's averages, an upper bound. Neighbours are counted within 0.4 Å of the sum of their covalent radii but not across four-membered rings, and their means are over the atoms other than hydrogen. The mean bond length averages each kind of bond's median, and leaves out bonds to hydrogen. The formation energy is from the elements' crystals and molecules, whose runs had their own cutoff and k-meshes, with no correction. The electrons' responses are plain r²SCAN's. The spectrum is of independent electrons on a finer mesh, with the empty bands raised by HSE06's shift. The index is at 633 nm, from ε∞ in a finite field, with that spectrum's dispersion. A defect's absorption can pull a cell's index below √ε∞.", "check_against_measurements": {"summary": "Against measurements on deposited films, at their measured densities, this method's mean error, and its root-mean-square error in a change, were: Young's modulus 15% high and 31% (9 cases, and 4 with no value); index 31% high and 76% (10 cases, and 7 with no value); dielectric constant κ 4% low and 23% (13 cases, and 1 with no value). Over amorphous materials of all sorts, they were 1% high and 2% for 50 bond lengths, and 1% high and 13% for 53 coordination numbers. The index did no better than predicting no change. No formation energy or thermal conductivity was compared.", "properties": {"Young's modulus": {"bar": "missed, with an error in a change of 31%, against a bar of 22% and 143% for predicting no change", "least_change_taken_as_resolved": "37%"}, "dielectric constant κ": {"bar": "missed, with an error in a change of 23%, against a bar of 15% and 40% for predicting no change", "least_change_taken_as_resolved": "27%"}, "mean bond length": {"bar": "missed, with an error in a change of 2.7% among films, against a bar of 2% and 22% for predicting no change", "least_change_taken_as_resolved": "4%"}, "mean coordination number": {"bar": "missed, with an error in a change of 13% (15% among films), against a bar of 10% and 69% for predicting no change", "least_change_taken_as_resolved": "17%"}}, "failed": {"refractive index": "an error in a change of 76%, against a bar of 3.5% and 18% for predicting no change"}}, "atoms_in_the_cell": {"C": 17, "N": 18, "Si": 65}, "density_g_per_cm3": 2.502, "youngs_modulus_gpa": 157.214, "mean_coordination": 3.74, "mean_bond_length_angstrom": 2.035, "formation_energy_ev_per_atom": -0.116, "pressure_gpa": -3.767, "bulk_modulus_gpa": 87.155, "shear_modulus_gpa": 65.541, "failures": [], "structure_from_the_learned_potential": {"cubic_cell_side_angstrom": 11.484, "positions_angstrom": {"C": [[0.11, 10.421, 10.856], [1.772, 11.435, 1.949], [1.151, 0.382, 4.491], [11.227, 7.519, 9.348], [2.795, 0.309, 10.498], [5.882, 0.116, 9.457], [9.587, 10.275, 1.918], [6.298, 6.698, 9.924], [4.711, 9.219, 10.128], [3.335, 9.36, 3.463], [4.705, 11.116, 1.119], [4.811, 7.769, 1.193], [0.241, 8.814, 3.606], [4.163, 0.895, 3.888], [1.895, 6.763, 5.006], [7.12, 2.504, 4.863], [9.812, 9.973, 5.601]], "N": [[8.688, 8.288, 4.038], [7.345, 8.766, 0.18], [11.389, 7.914, 0.742], [3.536, 5.017, 0.694], [0.688, 5.246, 11.31], [2.614, 4.3, 3.543], [4.393, 6.465, 3.596], [2.04, 9.109, 9.019], [2.145, 7.102, 2.214], [2.615, 9.361, 0.399], [3.248, 2.391, 1.51], [2.46, 6.961, 10.865], [10.663, 7.296, 6.213], [6.77, 1.212, 2.624], [5.193, 4.599, 5.388], [1.105, 9.275, 6.369], [5.258, 3.766, 2.791], [11.035, 10.433, 8.343]], "Si": [[4.673, 10.384, 4.418], [2.793, 6.578, 6.652], [8.716, 8.26, 10.623], [1.424, 4.847, 7.581], [7.238, 7.964, 8.702], [8.495, 3.031, 8.158], [6.989, 4.414, 5.033], [1.192, 5.065, 4.307], [5.814, 8.079, 11.132], [3.416, 0.768, 7.258], [1.902, 3.202, 2.315], [3.903, 9.424, 1.588], [5.175, 5.402, 8.892], [1.581, 10.264, 3.463], [9.969, 9.467, 3.668], [9.04, 0.196, 5.5], [0.457, 6.917, 10.908], [1.735, 10.847, 0.177], [8.039, 5.978, 10.446], [6.269, 3.405, 8.959], [5.078, 5.913, 6.583], [4.44, 11.078, 10.662], [4.242, 4.765, 3.92], [2.38, 5.104, 10.817], [6.245, 2.972, 11.223], [5.551, 1.377, 8.049], [7.05, 8.731, 3.531], [6.888, 4.872, 2.665], [6.488, 0.103, 1.327], [0.546, 7.99, 5.326], [7.45, 1.612, 6.542], [10.731, 5.453, 3.003], [2.996, 8.616, 10.349], [11.202, 0.253, 9.522], [4.31, 10.135, 6.791], [2.68, 1.354, 5.12], [11.312, 10.447, 6.666], [3.492, 0.755, 2.053], [5.686, 2.042, 3.676], [0.419, 7.395, 2.321], [2.944, 3.846, 9.039], [8.875, 5.34, 8.254], [7.145, 0.842, 10.659], [8.209, 1.377, 3.641], [2.986, 7.478, 3.679], [10.45, 9.376, 0.394], [11.35, 1.101, 5.745], [2.476, 8.823, 7.363], [3.272, 6.712, 1.003], [7.485, 6.622, 6.733], [0.692, 1.203, 2.846], [0.126, 4.256, 1.16], [0.327, 9.248, 9.328], [9.93, 0.84, 2.09], [7.988, 4.197, 0.657], [5.73, 9.829, 8.674], [1.137, 3.188, 5.849], [9.859, 2.686, 0.505], [2.083, 1.299, 9.21], [10.934, 6.471, 7.843], [9.14, 8.114, 5.749], [4.429, 3.572, 1.132], [5.763, 6.993, 2.643], [9.31, 1.661, 9.918], [7.748, 9.756, 1.581]]}}, "structure_relaxed_by_dft": {"cubic_cell_side_angstrom": 11.484, "positions_angstrom": {"C": [[0.107, 10.431, 10.855], [1.774, 11.423, 1.949], [1.14, 0.391, 4.482], [11.225, 7.511, 9.36], [2.776, 0.277, 10.471], [5.875, 0.116, 9.446], [9.589, 10.297, 1.919], [6.333, 6.697, 9.947], [4.715, 9.197, 10.117], [3.323, 9.358, 3.476], [4.699, 11.115, 1.115], [4.811, 7.773, 1.21], [0.229, 8.804, 3.6], [4.172, 0.891, 3.897], [1.869, 6.749, 4.999], [7.119, 2.504, 4.869], [9.817, 9.979, 5.603]], "N": [[8.681, 8.295, 4.037], [7.361, 8.779, 0.16], [11.389, 7.917, 0.739], [3.552, 5.02, 0.695], [0.704, 5.245, 11.297], [2.596, 4.3, 3.515], [4.369, 6.457, 3.616], [2.038, 9.09, 9.018], [2.14, 7.111, 2.209], [2.628, 9.36, 0.387], [3.254, 2.386, 1.508], [2.461, 6.955, 10.869], [10.675, 7.313, 6.223], [6.761, 1.243, 2.6], [5.17, 4.596, 5.407], [1.122, 9.28, 6.361], [5.252, 3.776, 2.795], [11.046, 10.436, 8.338]], "Si": [[4.694, 10.369, 4.419], [2.77, 6.559, 6.642], [8.748, 8.24, 10.631], [1.456, 4.835, 7.612], [7.275, 7.965, 8.718], [8.436, 3.044, 8.204], [6.918, 4.395, 4.999], [1.169, 5.064, 4.3], [5.817, 8.083, 11.149], [3.387, 0.754, 7.236], [1.889, 3.2, 2.288], [3.901, 9.421, 1.597], [5.21, 5.436, 8.914], [1.577, 10.255, 3.471], [9.966, 9.475, 3.661], [9.044, 0.208, 5.499], [0.469, 6.914, 10.916], [1.727, 10.837, 0.192], [8.088, 5.976, 10.462], [6.218, 3.41, 8.957], [5.053, 5.919, 6.597], [4.446, 11.05, 10.666], [4.211, 4.759, 3.918], [2.4, 5.101, 10.814], [6.236, 2.992, 11.22], [5.514, 1.377, 8.034], [7.049, 8.738, 3.513], [6.873, 4.894, 2.643], [6.487, 0.112, 1.316], [0.547, 8.001, 5.314], [7.449, 1.617, 6.559], [10.711, 5.443, 2.996], [3.003, 8.6, 10.347], [11.186, 0.258, 9.515], [4.322, 10.127, 6.792], [2.674, 1.364, 5.104], [11.331, 10.458, 6.658], [3.497, 0.748, 2.062], [5.675, 2.047, 3.666], [0.408, 7.383, 2.319], [3.036, 3.877, 9.056], [8.927, 5.335, 8.276], [7.121, 0.846, 10.674], [8.192, 1.35, 3.64], [2.967, 7.477, 3.686], [10.462, 9.394, 0.404], [11.37, 1.108, 5.764], [2.483, 8.816, 7.361], [3.278, 6.709, 1.015], [7.517, 6.596, 6.72], [0.7, 1.194, 2.836], [0.14, 4.253, 1.145], [0.319, 9.248, 9.336], [9.941, 0.856, 2.095], [8.004, 4.202, 0.659], [5.748, 9.823, 8.665], [1.158, 3.224, 5.852], [9.872, 2.706, 0.506], [2.057, 1.235, 9.169], [10.97, 6.479, 7.826], [9.155, 8.117, 5.753], [4.434, 3.574, 1.135], [5.734, 7.001, 2.674], [9.284, 1.657, 9.942], [7.735, 9.773, 1.569]]}}, "run_times": ["melt and quenches on learned NEPs in LAMMPS, and an anneal on PET-MAD-S 1.6, 6 runs (100 atoms): 5,237 to 6,301 s each on 4 vCPUs (AMD EPYC).", "r²SCAN+rVV10 relaxation in VASP, 6 runs (100 atoms): 277 to 745 s each on 16 vCPUs (AMD EPYC, Intel Xeon).", "r²SCAN response to a field in VASP (100 atoms): 2,091 s on 16 vCPUs (AMD EPYC).", "r²SCAN+rVV10 force constants in VASP (100 atoms): 620 s on 16 vCPUs (AMD EPYC).", "r²SCAN+rVV10 elastic constants in VASP, 6 runs (100 atoms): 648 to 951 s each on 16 vCPUs (AMD EPYC, Intel Xeon).", "HSE06 levels in VASP, 4 runs (100 atoms): 100 to 132 s each on 16 vCPUs (Intel Xeon).", "r²SCAN optical spectrum in VASP, 4 runs (100 atoms): 349 to 559 s each on 16 vCPUs (AMD EPYC, Intel Xeon).", "r²SCAN response to a field in VASP, with no result, 3 runs: 42 to 74 s each on 16 vCPUs (AMD EPYC, Intel Xeon)."]}